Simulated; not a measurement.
{"formula": "HoWO4Cl", "space_group": "C2/m", "property": "Seebeck coefficient against doping and temperature", "of": {"carriers": "electrons"}, "method": {"name": "Boltzmann equation at a constant relaxation time, on HSE06's bands without spin–orbit coupling, as our own script fitted them to its levels and r²SCAN's", "program": "Our DFT code and BoltzTraP2 26.3.1", "known_error": "In our only tests with gaps over 1 eV in r²SCAN, on three oxides and TiCoSb, whose gaps reach 2.2 eV, it fell short of all 14 measured coefficients, typically by a third. Those tests were with spin–orbit coupling."}, "notes": ["BoltzTraP2 interpolated the bands from 514 k-points that symmetry leaves distinct, and misses further points near the edges by about 1 meV.", "Each mass is that of one parabolic band with as many electrons and the same conductivity or Seebeck coefficient.", "The values without an axis are for grains of all orientations side by side. In so low a symmetry the axes are the conductivity's principal ones, which are found anew at each doping and temperature.", "While one sign of carrier conducts, the coefficient depends on how the relaxation time changes with energy, and not on its length. The second set of values has scattering in proportion to the density of states, which in doped crystals missed measurements by more, nearly always falling short, and sometimes had the wrong sign.", "The highest power factor is sought among the dopings of 10¹⁷ to 10²¹ per cm³ that give the coefficient the carriers' own sign, and leave the Fermi level within 0.5 eV of the gap.", "Doping only moves the Fermi level in the static crystal's bands, which is crude at 10²¹ per cm³. Phonon drag and polarons are left out, and whether the crystal can be so doped or so heated isn't calculated.", "The remaining notes are on the crystal's structure and ground state.", "Ho is calculated as trivalent, with its 4f electrons held in the core, so their moment and levels are left out. Its PAW file is pslibrary's, regenerated with an added f projector that was set by agreement with VASP.", "The gap in r²SCAN is usually too narrow, but the 4f levels that are left out, above all Pr's and Tb's, can really lie inside a wide gap, and make the real one narrower still.", "The ground state's values with spin–orbit coupling are our DFT code's without it, plus the changes that VASP finds in r²SCAN, since our DFT code can't add it with our PAW files that hold 4f electrons in the core."], "caution": "Some of these results are doubtful; see the notes after them.", "structure": {"cell": {"a": 10.225, "b": 7.21, "c": 6.825, "beta": 107.63}, "sites": [["Ho", "4i", 0.2231, 0, 0.1132], ["W", "4i", 0.3631, 0, 0.7329], ["O", "4i", 0.297, 0, 0.4638], ["O", "4i", 0.4556, 0, 0.1937], ["O", "8j", 0.201, 0.3087, 0.1556], ["Cl", "4i", 0.0095, 0, 0.7648]], "relaxed_in": "r²SCAN", "starting_structure": "a calculated one from the Materials Project"}, "values": {"net_doping_per_cm3": [1e+18, 1e+19, 1e+20, 1e+21], "seebeck_coefficient_microvolt_per_K": {"300 K": [-524, -328, -147, -36], "600 K": [-614, -416, -224, -71], "900 K": [-667, -469, -274, -106]}, "seebeck_coefficient_with_scattering_by_density_of_states_microvolt_per_K": {"300 K": [-473, -278, -107, -5], "600 K": [-560, -363, -173, -16], "900 K": [-608, -410, -216, -39]}, "seebeck_coefficient_by_axis_microvolt_per_K": {"best conducting": {"300 K": [-524, -327, -146, -40], "600 K": [-614, -417, -225, -81], "900 K": [-673, -475, -280, -118]}, "second": {"300 K": [-523, -326, -146, -28], "600 K": [-609, -411, -219, -56], "900 K": [-658, -459, -264, -91]}, "third": {"300 K": [-527, -331, -150, -41], "600 K": [-619, -422, -230, -74], "900 K": [-672, -474, -279, -104]}}, "conductivity_over_relaxation_time_1e18_per_ohm_m_s": {"300 K": [0.022, 0.22, 2.1, 17], "600 K": [0.02, 0.2, 2.0, 16], "900 K": [0.018, 0.18, 1.7, 13]}, "conductivity_over_relaxation_time_by_axis_1e18_per_ohm_m_s": {"best conducting": {"300 K": [0.027, 0.27, 2.6, 21], "600 K": [0.025, 0.25, 2.4, 20], "900 K": [0.022, 0.22, 2.2, 18]}, "second": {"300 K": [0.024, 0.24, 2.3, 17], "600 K": [0.021, 0.21, 2.1, 15], "900 K": [0.018, 0.18, 1.8, 12]}, "third": {"300 K": [0.015, 0.15, 1.5, 14], "600 K": [0.015, 0.15, 1.5, 12], "900 K": [0.013, 0.13, 1.3, 10]}}, "fermi_level_above_the_conduction_band_bottom_eV": {"300 K": [-0.09, -0.03, 0.05, 0.25], "600 K": [-0.24, -0.12, 0.01, 0.23], "900 K": [-0.42, -0.24, -0.05, 0.2]}, "conductivity_mass_in_electron_masses": {"300 K": [1.3, 1.3, 1.3, 1.6], "600 K": [1.4, 1.4, 1.4, 1.8], "900 K": [1.6, 1.6, 1.6, 2.1]}, "seebeck_mass_in_electron_masses": {"300 K": [1.3, 1.3, 1.3, 1.2], "600 K": [1.3, 1.3, 1.3, 1.2], "900 K": [1.3, 1.3, 1.3, 1.3]}, "highest_power_factor_over_relaxation_time_1e10_W_per_m_K2_s": {"300 K": 4.6, "600 K": 12, "900 K": 18}, "doping_at_that_power_factor_per_cm3": {"300 K": 1e+20, "600 K": 3e+20, "900 K": 4e+20}, "seebeck_coefficient_at_that_power_factor_microvolt_per_K": {"300 K": -136, "600 K": -149, "900 K": -164}, "gap_of_these_bands_eV": 4.46}, "ground_state": {"method": "r²SCAN", "program": "our DFT code", "energy_above_hull_meV_per_atom": 0, "magnetic_order_without_4f_moments": "none"}, "notes_on_the_results": {"notes": ["The bands are r²SCAN's, corrected by a fit to HSE06's own levels at 58 k-points. Near the edges the fit misses a point that is left out of it by about 1 meV, on average.", "The bands have a gap of 4.46 eV, against a gap of 3.59 eV in r²SCAN. The 4f electrons of Ho are held in the core. That leaves out their moments, which would scatter the carriers, and their levels, which may lie in the gap and trap them.", "Within 0.3 eV of their bottom, the conduction bands have minima at the zone-boundary point k = (0, 0, 0.5) (one valley). Here k is in the reciprocal axes of the conventional cell. Valleys with a barrier of under 15 meV between them count as one.", "These bands leave out spin–orbit coupling, which our DFT code can't give with the PAW files that we made to hold 4f in the core. It would change the coefficient wherever it splits or moves a band's edge. In VASP's r²SCAN, the bands have a gap of 3.55 eV with it, and a gap of 3.60 eV without."]}, "run_times": {"this_property": ["Our DFT code, r²SCAN single point with band energies, 4 runs (14 atoms, 48 k-points): from 5 s (bands at 55 k-points) to 17 s (bands at 234 k-points) on 16 vCPUs, summing to 42 s.", "Our DFT code, r²SCAN single point with band energies (14 atoms, 48 k-points, bands at 10 k-points): 15 s on 4 vCPUs (Intel Xeon).", "Gaussian-process model of a hybrid's correction to the bands, 3 runs: 2 s each on 4 vCPUs (AMD EPYC), summing to 6 s.", "Our DFT code, HSE06 single point with band energies, 2 runs (14 atoms, 3×3×3 k-mesh, light settings): 3.2 min (bands at 28 k-points) and 3.2 min (bands at 20 k-points) on 16 vCPUs (Intel Xeon).", "BoltzTraP2, band interpolation and Boltzmann transport (14 atoms, 9 bands, 514 irreducible k-points): 5 s on 4 vCPUs (AMD EPYC).", "BoltzTraP2, band interpolation and search for valleys (14 atoms, 9 bands, 514 irreducible k-points): 3 s on 4 vCPUs (AMD EPYC).", "Together these used 1.9 vCPU-hours."]}}